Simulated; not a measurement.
{"formula": "BaAl4Se7", "space_group": "Pc", "property": "relaxed structure and ground state", "method": {"name": "PBE0", "program": "dft", "in_general": "The crystal is relaxed with density functional theory in a plane-wave PAW code, using PBE0, a hybrid functional with a quarter of exact exchange, with spin. DFT starts from a learned potential's guess (PET-MAD or PET-OMat) where that lies near the starting structure, and from the starting structure too where the guess goes far. A few collinear magnetic orders are tried wherever a moment survives, and the relaxation keeps the starting symmetry unless such an order lowers it. All this is at 0 K, for perfectly ordered crystals, without zero-point energy, spin–orbit coupling, a Hubbard U or long-range dispersion forces. Here r²SCAN relaxes each crystal first and searches its magnetic orders. PBE0 then relaxes it again on a coarser k-mesh, and its energy is corrected to the usual mesh by the change that r²SCAN shows between the two. In HSE06, where we tested it, that leaves an error of about 2 meV per atom in an insulator, and up to 20 in a metal. Where both functionals give a crystal no moments and a gap of over 0.15 eV, and r²SCAN shows that the coarser mesh displaces its structure, that is corrected in the same way.", "caveats": ["Here k is in the reciprocal axes of the conventional cell. PBE0 is meant for wide gaps. In our tests, those that it put under 5 eV were 0.5 eV too wide on average, though ZnO's and AgCl's were a little too narrow."]}, "structure": {"cell": {"a": 7.687, "b": 6.579, "c": 14.888, "beta": 120.89}, "sites": [["Ba", "2a", 0, 0.1283, 0], ["Al", "2a", 0.0744, 0.3625, 0.3192], ["Al", "2a", 0.3334, 0.1193, 0.8255], ["Al", "2a", 0.554, 0.3543, 0.3022], ["Al", "2a", 0.5648, 0.4713, 0.0415], ["Se", "2a", 0.0104, 0.0145, 0.2772], ["Se", "2a", 0.2368, 0.4227, 0.5001], ["Se", "2a", 0.2409, 0.459, 0.7416], ["Se", "2a", 0.4626, 0.0286, 0.2261], ["Se", "2a", 0.5686, 0.1211, 0.0072], ["Se", "2a", 0.7425, 0.4716, 0.7335], ["Se", "2a", 0.7732, 0.37, 0.4855]], "relaxed_in": "PBE0", "starting_structure": "a measured one from the Crystallography Open Database", "before_relaxation": {"space_group": "Pc", "cell": {"a": 7.556, "b": 6.452, "c": 14.574, "beta": 121.23}, "sites": [["Ba", "2a", 0, 0.1407, 0], ["Al", "2a", 0.0733, 0.3463, 0.3164], ["Al", "2a", 0.3305, 0.1349, 0.8208], ["Al", "2a", 0.5577, 0.3379, 0.304], ["Al", "2a", 0.5623, 0.4901, 0.0431], ["Se", "2a", 0.0007, 0.0005, 0.2641], ["Se", "2a", 0.236, 0.3924, 0.5004], ["Se", "2a", 0.2373, 0.4784, 0.7371], ["Se", "2a", 0.472, 0.0114, 0.2268], ["Se", "2a", 0.5533, 0.1367, 0.0043], ["Se", "2a", 0.7458, 0.474, 0.7389], ["Se", "2a", 0.775, 0.353, 0.4914]]}}, "values": {"volume_Å3_per_atom": 26.92, "density_g_per_cm3": 4.1, "formation_energy_eV_per_atom": -1.283, "band_gap_eV": 4.18, "least_direct_gap_eV": 4.18, "magnetic_order": "none"}, "measured": ["Measured at 93 K: a = 7.556 Å, b = 6.452 Å, c = 14.574 Å and β = 121.23° (Mei et al., Dalton Transactions, 2011; COD 7015593). The relaxed volume is 6.3% larger. In the measured cell, the relaxed fractional coordinates put every atom within 0.20 Å of its measured place."], "notes_on_the_results": {"notes": ["Relaxed BaAl₄Se₇: space group Pc, 24 atoms in the primitive cell, 26.92 Å³ per atom, 4.10 g/cm³", "Neighbours: Ba has 11 Se at 3.37 to 4.18 Å [1 more Se at 4.32 Å]. Al1, Al2, Al3 and Al4 have 4 Se at 2.35 to 2.48 Å [AlSe₄ tetrahedron, angles 98 to 126°]. Se1, Se2 and Se4 have 2 Al at 2.35 to 2.37 Å (101 to 104° apart) and 2 Ba (1 at 3.47 to 3.49 and 1 at 4.06 to 4.18 Å). Se3 and Se6 have 3 Al at 2.42 to 2.48 Å and 1 Ba at 4.09 to 4.11 Å. Se5 has 2 Al at 2.36 Å (100° apart) and 1 Ba at 3.37 Å. Se7 has 2 Al at 2.36 and 2.39 Å (102° apart) and 2 Ba at 3.67 and 3.69 Å. The shortest Al–Al distance is 3.61 Å.", "Formation energy: −1.283 eV per atom, from bcc Ba (space group Im-3m), fcc Al (space group Fm-3m) and trigonal Se (space group P3_121).", "Magnetism: no moments.", "r²SCAN had relaxed the crystal to 26.81 Å³ per atom.", "Band gap (PBE0): 4.18 eV, direct, at the zone-boundary point k = (0, 0.5, 0). The valence bands are as high at Γ, to within 0.01 eV. On this structure r²SCAN's gap is 3.07 eV, and direct. Here k is in the reciprocal axes of the conventional cell. PBE0 is meant for wide gaps. In our tests, those that it put under 5 eV were 0.5 eV too wide on average, though ZnO's and AgCl's were a little too narrow."]}, "run_times": {"this_calculation": ["The learned potential PET-MAD, first guess at the structure, which DFT may not use (24 atoms): 9 s on 4 vCPUs (AMD EPYC).", "r²SCAN single point, 3 runs (24 atoms): from 15 s to 26 s (both of those: 64 k-points) on 16 vCPUs (AMD EPYC), summing to 58 s.", "r²SCAN single point (24 atoms, 8 k-points): 10 s on 4 vCPUs (AMD EPYC).", "r²SCAN relaxation (24 atoms, 18 k-points, 5 steps): 22 s on 16 vCPUs (AMD EPYC).", "PBE0 relaxation (24 atoms, 8 k-points, 6 steps): 80 s on 16 vCPUs (AMD EPYC).", "r²SCAN single point with band energies, 2 runs (24 atoms, 18 k-points): 16 s (bands at 22 k-points) and 26 s (bands at 66 k-points) on 16 vCPUs (AMD EPYC).", "PBE0 single point (24 atoms, 8 k-points): 25 s on 16 vCPUs (AMD EPYC).", "Together these used 62 vCPU-minutes."]}}